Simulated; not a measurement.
{"formula": "Fr2ZnFe(CN)6", "space_group": "Fm-3m", "property": "band gap", "method": {"name": "HSE06, without phonons or spin–orbit coupling, but for the values that name the coupling", "program": "dft", "known_error": "In our tests on eight compounds of Cr, Fe, Co or Ni without moments, HSE06's gap was always wider than the measured one, by 0.5 to 2.3 eV, about as much as it lay above plain r²SCAN's."}, "notes": ["If this gap lies between the filled and the empty d levels of Fe, HSE06 may overstate it, since in pyrite it sets such levels over 1 eV farther apart than GW does (Zhang and Jiang, 2021, Front. Chem. 9, 747972).", "The change that spin–orbit coupling makes to the gap is from HSE06 made self-consistent with it.", "The remaining notes are on the crystal's structure and ground state.", "Nearly all the compounds of Fr from which the hull is built are copies of like elements' compounds, so a missing competing phase is likelier than usual."], "structure": {"cell": {"a": 10.373}, "sites": [["Fr", "8c", 0.25, 0.25, 0.25], ["Zn", "4a", 0, 0, 0], ["Fe", "4b", 0.5, 0.5, 0.5], ["C", "24e", 0.3185, 0, 0], ["N", "24e", 0.2059, 0, 0]], "relaxed_in": "r²SCAN", "starting_structure": "a guess, made by putting other elements into another crystal's structure, with its cell estimated from like compounds, by learned potentials and a fit to DFT's volumes"}, "values": {"band_gap_eV": 5.72, "gap_type": "indirect", "valence_top_at": "X", "conduction_bottom_at": "Γ", "least_direct_gap_eV": 6.03, "least_direct_gap_at": "Γ", "band_gap_with_spin_orbit_eV": 5.69, "least_direct_gap_with_spin_orbit_eV": 6.0}, "ground_state": {"method": "r²SCAN", "program": "dft", "energy_above_hull_meV_per_atom": 0, "band_gap_eV": 4.64, "band_gap_with_spin_orbit_eV": 4.62, "magnetic_order": "none"}, "run_times": {"this_property": ["HSE06 single point with band energies, 2 runs (16 atoms): 12 s (3×3×3 k-mesh, bands at 4 k-points) and 14 s (16 k-points, bands at 1 k-point) on 16 vCPUs (Intel Xeon).", "HSE06+SOC single point with band energies (16 atoms, 16 k-points, bands at 1 k-point): 2.5 min on 32 vCPUs (Intel Xeon).", "Together these used 89 vCPU-minutes."]}}